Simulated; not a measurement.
{"title": "Selective deposition: the packing of a layer of nPrCOOH [butanoic acid] on amorphous Al₂O₃ with 7.2 OH per nm²", "series": [{"series": "Selective deposition: a layer of nPrCOOH [butanoic acid] on each surface", "what_changes": "the surface"}, {"series": "Selective deposition: a layer of each inhibitor on amorphous Al₂O₃ with 7.2 OH per nm²", "what_changes": "the inhibitor"}], "layer": "a layer of C₄H₇O₂ from nPrCOOH, held by O–Al bonds, in place of some of the face's OH", "equation": "nPrCOOH + OH* → C₄H₇O₂* + H₂O", "notation": "A star marks what is bound to the surface.", "method": {"slab": "The slab was cut from a glass that the learned potential PET-MAD-S 1.6 quenched from the melt, and that r²SCAN+rVV10 relaxed to zero stress. Its lower part is held, and carries three split water molecules. That potential placed the water, and annealed the slab, and r²SCAN+rVV10 then chose among several forms. For this record DFT relaxed all but the 52 held atoms of the slab's 111 (Al₃₆H₁₄O₆₁), in a periodic cell of 10.36 by 10.70 Å at 90° (1.11 nm²) that is 30 Å high.", "dft": "Plane-wave PAW DFT, with a cutoff of 540 eV (around which the plane waves fade out), the Γ point alone, Gaussian smearing of 0.01 eV and a dipole correction. Each gas is one molecule in a box, at the same cutoff. Structures were converged on r²SCAN+rVV10's own forces, nearly always to 0.04 eV/Å, and to 0.1 unless a doubt says otherwise, by our optimiser, in which a learned potential only chooses the next point. Each energy is then a single point with a search for lower electronic states, magnetic ones included. The values in HSE06-D3(BJ), optB88-vdW, rev-vdW-DF2 and ωB97M-V are such single points on r²SCAN+rVV10's structures, and not those methods' own minima or saddles.", "form": "Its form is the product of a first reaction on the clean face: condensation of its O–H with the face's O–H group. Our rule on r²SCAN+rVV10's rates picked it as the likeliest to last, of the forms that were calculated.", "search": "Molecules were added one at a time, from 477 starts in all, which the potential PET-MAD (PET-MAD-S 1.6, learned from r²SCAN without spin), with D3(BJ) added, relaxed and ranked. In that search each took the lowest site that was left, and the earlier ones kept theirs, though DFT may have preferred other sites at each coverage. The best were also annealed from 450 K with a second learned potential. At each listed coverage DFT took a few steps from the best few of each search, and relaxed the lowest. A lower packing may exist.", "lower_forms": "In r²SCAN+rVV10, the search for a precursor's reactions on this layer found the layer with a hole 0.35 eV lower. In r²SCAN+rVV10, a start from the packing of an inhibitor with other tails found the cell with 1 molecule 0.06 eV lower, the cell with 3 molecules 0.26 eV lower, the cell with 4 molecules 0.37 eV lower, the cell with 5 molecules 0.31 eV lower and the cell with 6 molecules 0.33 eV lower. In r²SCAN+rVV10, a start with one of the face's OH groups on another Al atom found the cell with 2 molecules 0.29 eV lower. DFT relaxed each such form, in which molecules or protons have moved, and perhaps some of the face's own atoms and bonds. The energies below are the lowest forms', but the structures, their other properties and the run times are the first search's. The energy of taking one molecule from the full layer, or of filling its hole, doesn't use that other inhibitor's packing.", "warnings": "The optimiser's points go through the program's interface for dynamics, which can warn of a trajectory's energy whenever the search jumps to an unrelated structure. A real change of electronic state at a given structure shows against its single point, and is then listed as a doubt."}, "known_errors": ["This method's transition states missed our check against measurements: r²SCAN+rVV10 put 18 of 19, mostly of small molecules on silicon and metals, lower against the gas than experiments do, and was off by 0.38 eV on average (76% of their mean size, or 3.7 decades in a rate at 250 °C), and rev-vdW-DF2 by 0.30 eV (59%). A second check judged r²SCAN+rVV10's mean errors by pass marks that we fixed beforehand. Its measurements are mostly of small molecules, and its desorptions mostly of weakly bound ones, near 200 K. The 55 free-energy barriers to desorption from metals were 22% off, mostly too high, which passes, but is no better than guessing one value for all (rev-vdW-DF2 was 30% off, mostly too low, and misses). Without Au and Ag r²SCAN+rVV10's error is 32%, which would miss. The 31 on bare oxides and graphite were 18% off, which passes (rev-vdW-DF2 was 29% off, and misses). The 20 prefactors of desorption were 1.5 decades off, mostly too high, which only just passes, but is no better than guessing one value for all. The 16 free-energy barriers to a first reaction on metals were 26% off, mostly too low, which misses (rev-vdW-DF2 was 26% off, mostly too low, and misses). The 14 free-energy barriers to a layer's decomposition on metals were 51% off, mostly too high, which misses, and is no better than guessing one value for all (rev-vdW-DF2 was 50% off, and misses). The worst was four times too high, in a perfect layer that left its fragments no free site, and 3 more layers gave no value. The 10 chances that a precursor reacts at a collision were 4.2 decades off, too high in 8, which misses, and is no better than guessing one value for all (rev-vdW-DF2 was 4.0 decades off, too high in 8, and misses). About half of those references are our estimates from the dose that saturates a face, whereas the calculation is for its best site. The 12 chances that H₂ or CH₄ reacts at a collision with a metal were 1.6 decades off, too high in 12, which passes (rev-vdW-DF2 was 1.0 decades off, too high in 10, and passes). The 43 full layers' densities were 27% off, which misses. On metals the outcome was right for 42 of 43 molecules that react on heating, and 18 of 27 that leave whole, which misses. Another 5 of its slowest cases hadn't ended. No rate was checked for a precursor of Mo, Ru or Hf, on a native oxide, or for any precursor on a layer.", "Of 30 random early layers that were searched again, twice as hard and from another seed, 28 (nine on conductors) were compared in r²SCAN+rVV10, as the other two had since been given another form. The full layer's count changed in 10 (36%), by one molecule in seven and by two in three, so its density is rough. At the same coverage the mean energy of adding moved by 0.05 eV on average (4% of its mean size), either way. The first molecule's moved by over 0.1 eV in five, and by 0.69 eV (32%) at most.", "This is one patch of 1.1 nm² of one glass, whose sites differ from each other and from other patches'.", "Every molecule takes one form, that of the first on the clean face, and counts only if it lies about as close to the face as that. Later reactions, such as further bonds to the face or cross-links, are left out, as are the barriers to adding each molecule. The cell holds a whole number of molecules, so the density comes in steps of 0.90 per nm². A real layer has disorder and gaps that so small a cell can't show.", "Energies are electronic ones, extrapolated to no smearing, with no zero-point, thermal or entropy terms and no spin–orbit coupling. They hold for this slab and coverage, and the slab's size wasn't varied for this case.", "These are calculated steps on ideal slabs, and no forecast of whether or where a film grows, even where the methods agree. A rule that we built on such steps called 22 of 50 published cases of selective deposition rightly (44%), where always saying “no selectivity” gets 25.", "The Al₂O₃ slab isn't in its lowest form. The values here count from the slab as it was prepared, unless they say otherwise."], "coverages": {"about": "An energy of adding is the equation's, for each molecule that was added since the row before, and is negative where that is favourable. Heights are those of each molecule's top atom above the clean face's four highest heavy atoms. The hidden share and the widest opening (a circle's diameter) are of the molecules' van der Waals spheres, seen from straight above. The spacing is the mean distance to the nearest molecule's foot. Charges are Bader's, for each molecule's largest fragment. All but the energies are r²SCAN+rVV10's.", "in_order": [{"molecules": 0, "per_nm2": 0.0, "protons_on_the_face": {"O–H": 8}, "dipole_e_Å": -0.24, "levels_from_the_vacuum_eV": {"highest_filled": -6.73, "lowest_empty": -2.13}}, {"molecules": 1, "per_nm2": 0.9, "energy_of_adding_eV": {"r²SCAN+rVV10": -0.92, "rev-vdW-DF2": -0.78, "optB88-vdW": -0.93, "HSE06-D3(BJ)": -0.92, "ωB97M-V": -1.03}, "bonds_to_the_face": {"O–Al": {"for_each_molecule": 2.0, "mean_Å": 1.99}}, "hydrogen_bonds": {"the face's O–H to its O": {"for_each_molecule": 1.0, "mean_Å": 2.27}}, "heights_Å": [2.8], "spacing_Å": 10.4, "hidden_share": 0.25, "widest_opening_Å": 8.4, "charge_e": -0.89, "protons_on_the_face": {"O–H": 7}, "dipole_e_Å": 0.2, "levels_from_the_vacuum_eV": {"highest_filled": -6.07, "lowest_empty": -1.47}}, {"molecules": 2, "per_nm2": 1.8, "bonds_to_the_face": {"O–Al": {"for_each_molecule": 1.5, "mean_Å": 1.96}}, "hydrogen_bonds": {"the face's O–H to its O": {"for_each_molecule": 1.5, "mean_Å": 2.03}}, "heights_Å": [3.1, 3.3], "spacing_Å": 4.6, "hidden_share": 0.5, "widest_opening_Å": 5.3, "charge_e": -0.86, "protons_on_the_face": {"O–H": 6}, "dipole_e_Å": 0.09, "levels_from_the_vacuum_eV": {"highest_filled": -6.25, "lowest_empty": -1.6}}, {"molecules": 3, "per_nm2": 2.7, "bonds_to_the_face": {"O–Al": {"for_each_molecule": 1.7, "mean_Å": 1.91}}, "hydrogen_bonds": {"the face's O–H to its O": {"for_each_molecule": 1.0, "mean_Å": 1.94}}, "heights_Å": [2.6, 3.1, 3.2], "spacing_Å": 4.0, "hidden_share": 0.75, "widest_opening_Å": 3.0, "charge_e": -0.87, "protons_on_the_face": {"O–H": 5}, "dipole_e_Å": 0.17, "levels_from_the_vacuum_eV": {"highest_filled": -6.16, "lowest_empty": -1.47}}, {"molecules": 4, "per_nm2": 3.6, "bonds_to_the_face": {"O–Al": {"for_each_molecule": 1.5, "mean_Å": 1.87}}, "hydrogen_bonds": {"the face's O–H to its O": {"for_each_molecule": 0.8, "mean_Å": 1.82}}, "heights_Å": [2.8, 3.2, 4.0, 5.0], "spacing_Å": 3.8, "hidden_share": 0.91, "widest_opening_Å": 1.9, "charge_e": -0.86, "protons_on_the_face": {"O–H": 4}, "dipole_e_Å": 0.09, "levels_from_the_vacuum_eV": {"highest_filled": -6.29, "lowest_empty": -1.59}}, {"molecules": 5, "per_nm2": 4.5, "is": "the full layer", "bonds_to_the_face": {"O–Al": {"for_each_molecule": 1.8, "mean_Å": 1.91}, "C–Al": {"for_each_molecule": 0.2, "mean_Å": 2.37}}, "hydrogen_bonds": {"the face's O–H to its O": {"for_each_molecule": 0.4, "mean_Å": 1.85}}, "heights_Å": [3.9, 3.9, 4.1, 4.4, 5.5], "spacing_Å": 3.5, "hidden_share": 0.96, "widest_opening_Å": 1.0, "charge_e": -0.88, "protons_on_the_face": {"O–H": 3}, "dipole_e_Å": 0.24, "levels_from_the_vacuum_eV": {"highest_filled": -5.46, "lowest_empty": -1.36}}, {"molecules": 6, "per_nm2": 5.4, "is": "one more than the full layer", "bonds_to_the_face": {"O–Al": {"for_each_molecule": 1.8, "mean_Å": 1.91}, "C–Al": {"for_each_molecule": 0.2, "mean_Å": 2.36}}, "hydrogen_bonds": {"the face's O–H to its O": {"for_each_molecule": 0.3, "mean_Å": 2.01}}, "heights_Å": [3.7, 4.6, 4.7, 4.7, 5.0, 5.6], "spacing_Å": 3.3, "hidden_share": 0.98, "widest_opening_Å": 0.5, "charge_e": -0.88, "protons_on_the_face": {"O–H": 2}, "dipole_e_Å": 0.33, "levels_from_the_vacuum_eV": {"highest_filled": -5.51, "lowest_empty": -1.24}}]}, "full_layer": {"criterion": "By our own criterion the layer is full once further molecules would each gain over 1.0 eV less than the first, on average. That is, roughly and within bounds of our own, how much more weakly a molecule could bind and still be taken up and stay at 200 °C.", "molecules": 5, "per_nm2": 4.5, "count_by_each_method_among_the_listed_coverages": {"r²SCAN+rVV10": 5, "rev-vdW-DF2": 5, "optB88-vdW": 5, "HSE06-D3(BJ)": 5, "ωB97M-V": 5}}, "values": [{"quantity": "the energy of adding the first molecule", "eV": {"r²SCAN+rVV10": -0.92, "rev-vdW-DF2": -0.78, "optB88-vdW": -0.93, "HSE06-D3(BJ)": -0.92, "ωB97M-V": -1.03}, "agreement": "The slab's 5 methods with dispersion agree on the sign, and span 0.25 eV, or 27% of r²SCAN+rVV10's value."}, {"quantity": "the mean energy of adding a molecule, up to the full layer", "eV": {"r²SCAN+rVV10": -0.63, "rev-vdW-DF2": -0.57, "optB88-vdW": -0.74, "HSE06-D3(BJ)": -0.64, "ωB97M-V": -0.7}, "agreement": "The slab's 5 methods with dispersion agree on the sign, and span 0.17 eV, or 27% of r²SCAN+rVV10's value."}], "structure": {"about": "The full layer as r²SCAN+rVV10 relaxed it, in Å, without the hydrogens on carbon. The vacuum lies along +z.", "cell_in_the_plane": [[10.36, 0.0], [-0.07, 10.7]], "molecules": ["C 13.36 1.67 20.31; C 12.56 2.19 19.13; C 12.68 1.30 17.90; C 11.74 1.60 16.78; O 10.77 2.39 17.01; O 11.94 1.04 15.67", "C 5.64 8.02 18.90; C 4.37 7.90 19.72; C 3.17 8.56 19.04; C 2.86 7.90 17.71; O 3.16 8.64 16.67; O 2.37 6.78 17.65", "C 5.43 4.48 19.77; C 6.44 3.45 19.29; C 5.97 2.77 18.02; C 7.04 2.05 17.26; O 8.21 2.50 17.27; O 6.72 1.03 16.58", "C 9.78 10.71 21.48; C 10.12 10.02 20.17; C 9.08 10.27 19.10; C 9.43 9.75 17.73; O 8.41 9.62 16.92; O 10.58 9.47 17.41", "C 10.88 5.42 20.07; C 10.15 5.26 18.74; C 9.41 6.57 18.40; C 8.61 6.40 17.16; O 7.52 5.76 17.14; O 9.03 6.80 16.01"], "atoms_of_the_face_that_they_are_bonded_to": "Al 0.47 1.23 13.82; Al 2.80 8.36 14.90; Al 9.40 2.62 15.80; Al 7.81 10.66 15.64; Al 10.01 7.08 14.43; Al 7.57 5.55 15.20"}, "run_times": ["search for a layer's packing with the learned potential PET-MAD and D3(BJ), 7 runs (124 to 202 atoms): 600 to 1,054 s each on 32 vCPUs (AMD EPYC).", "r²SCAN+rVV10 relaxation, with the learned potential PET-MAD choosing the steps, 3 runs (111 to 155 atoms): 24 to 142 s each on 16 vCPUs (AMD EPYC, Intel Xeon).", "r²SCAN+rVV10 single point, with a search for lower electronic states, 9 runs (111 to 177 atoms): 44 to 139 s each on 16 vCPUs (AMD EPYC, Intel Xeon).", "anneals by molecular dynamics, and relaxations with a learned potential, and not DFT, 6 runs (122 to 177 atoms): 130 to 246 s each on one shared H100.", "r²SCAN+rVV10 start of a relaxation, with the learned potential PET-MAD choosing the steps, 30 runs (122 to 177 atoms): 32 to 194 s each on 16 vCPUs (AMD EPYC, Intel Xeon).", "r²SCAN+rVV10 relaxation of a molecule in the DFT code, with the learned potential PET-MAD choosing the steps, 2 runs (3 to 14 atoms): 21 to 38 s each on 8 vCPUs (Intel Xeon).", "r²SCAN+rVV10 single point of a molecule in the DFT code, with a search for lower electronic states, 2 runs (3 to 14 atoms): 22 to 39 s each on 8 vCPUs (Intel Xeon).", "search for a layer's weakest molecule with the learned potential PET-MAD and D3(BJ) (176 atoms): 205 s on 16 vCPUs (AMD EPYC).", "rev-vdW-DF2 single point, with a search for lower electronic states, 8 runs (111 to 177 atoms): 30 to 109 s each on 16 vCPUs (AMD EPYC, Intel Xeon).", "optB88-vdW single point, with a search for lower electronic states, 8 runs (111 to 177 atoms): 28 to 108 s each on 16 vCPUs (AMD EPYC, Intel Xeon).", "HSE06-D3(BJ) single point, with a search for lower electronic states (111 atoms): 16 s on one H200.", "ωB97M-V single point, with a search for lower electronic states (111 atoms): 22 s on one H200.", "HSE06-D3(BJ) single point, with a search for lower electronic states, 7 runs (122 to 177 atoms): 136 to 353 s each on 16 vCPUs (AMD EPYC, Intel Xeon).", "ωB97M-V single point, with a search for lower electronic states, 7 runs (122 to 177 atoms): 491 to 2,156 s each on 16 vCPUs (AMD EPYC, Intel Xeon).", "rev-vdW-DF2 single point of a molecule in the DFT code, with a search for lower electronic states, 2 runs (3 to 14 atoms): 38 to 67 s each on 8 vCPUs (Intel Xeon).", "optB88-vdW single point of a molecule in the DFT code, with a search for lower electronic states, 2 runs (3 to 14 atoms): 40 to 69 s each on 8 vCPUs (Intel Xeon).", "HSE06-D3(BJ) single point of a molecule in the DFT code, with a search for lower electronic states, 2 runs (3 to 14 atoms): 32 to 43 s each on 8 vCPUs (Intel Xeon).", "ωB97M-V single point of a molecule in the DFT code, with a search for lower electronic states, 2 runs (3 to 14 atoms): 80 to 146 s each on 8 vCPUs (Intel Xeon)."]}